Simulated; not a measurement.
{"formula": "Cu3SbSe3", "space_group": "Pnma", "property": "Bader charges", "method": {"name": "r²SCAN, with Bader's analysis of the density", "program": "our DFT code", "known_error": "In our tests on over 100 crystals, our DFT code's and VASP's mean charges of an element differed by 0.01 e in the median, and by about 0.3 e at most, in perchlorates, where our DFT code's match a calculation with all the electrons."}, "notes": ["A Bader charge is not an oxidation state: in a salt it's usually smaller, and in an alloy it also counts how the atoms share the space.", "Our own script averages the atoms' charges, and gives any maximum of the density on a bond between two like atoms of a non-metal or metalloid to those atoms.", "The values leave out spin–orbit coupling.", "The remaining notes are on the crystal's structure and ground state.", "r²SCAN puts Cu's and Ag's filled d levels too high, so such a compound's gap is typically 0.6 to 1.1 eV too narrow, and can close."], "values": {"mean_charges_e": {"Cu": 0.39, "Sb": 0.88, "Se": -0.68}, "mean_basin_volumes_Å3": {"Cu": 14.2, "Sb": 25.6, "Se": 25.6}}, "structure": {"cell": {"a": 8.017, "b": 10.604, "c": 6.829}, "sites": [["Cu", "4c", 0.209, 0.25, 0.0532], ["Cu", "8d", 0.1034, 0.0508, 0.2269], ["Sb", "4c", 0.2472, 0.25, 0.6165], ["Se", "4c", 0.0089, 0.25, 0.3555], ["Se", "8d", 0.1576, 0.0598, 0.8449]], "relaxed_in": "r²SCAN", "starting_structure": "a measured one from the Crystallography Open Database"}, "ground_state": {"method": "r²SCAN", "program": "our DFT code", "energy_above_hull_meV_per_atom": 31, "magnetic_order": "none"}, "run_times": {"this_property": ["Our DFT code, r²SCAN single point with Bader charges (28 atoms, 72 k-points): 31 s on 16 vCPUs (AMD EPYC)."]}}